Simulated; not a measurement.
{"series": "Displacing an atom X, bonded to 4 A, in crystals AX of the wurtzite structure, with the kick's direction fixed (random direction 3, along [0.19 0.81 −1 0.17], 14° from pointing at a bonded neighbour)", "what_changes": "the crystal", "about": "These values are gathered from the members' own records, and the series may have further members that aren't given here. A pair of members is compared in the methods that have both. The methods disagree on it if two put it in opposite orders, each by more than any stated margin, and it's otherwise too close to tell if one is within that margin. Signs are counted likewise. A percentage is null where the mean size is within the margin. Agreement between methods doesn't show that they're right.", "quantities": [{"quantity": "the threshold displacement energy for any lasting damage, in eV", "methods_and_checks": ["Molecular dynamics in r²SCAN, in VASP, from rest, in cells of about 140 to 200 atoms. The damage may be among any of the crystal's elements, and not only the struck one. In tetrahedral semiconductors this method passed its check against measurements. It sets r²SCAN's least threshold for a vacancy and an interstitial, over 10 to 16 directions, against one study's least threshold for each atom, as measured by irradiation with electrons: Si in Si, 10.4 against 12.9 eV (−19%, Loferski and Rappaport, Phys. Rev. 111, 432 (1958)); Ge in Ge, 9.52 against 14.5 eV (−34%, Loferski and Rappaport, Phys. Rev. 111, 432 (1958)); C in diamond, 31.1 against 35 eV (−11%, Phys. Rev. B 14, 3690 (1976)); C in SiC (3C), 18 against 21 eV (−14%, Limoge, C. R. Physique 9, 370 (2008)); As in GaAs, 10.4 against 10 eV (+4%, Barry et al., IEEE Trans. Nucl. Sci. 37, 1726 (1990)); P in InP, 10.4 against 8 eV (+30%, Massarani and Bourgoin, Phys. Rev. B 34, 2470 (1986)); Ga in GaN, 23.7 against 19 eV (+25%, IEEE Trans. Nucl. Sci. (2002)). The median error is 19%, against a pass mark of 25%. Of the 13 pairs whose measured values differ by a factor of 1.5 or more, 11 are in the right order, against a mark of 80%, and the error in their log ratios is 32% of those ratios' size, against a mark of 50%. Our rule for an empty site was changed after InP's first results had been seen. That is 7 of the 14 atoms that were planned, and the rest were left out for their cost and their little use in chips. Indium in InP wasn't among them, as its two measurements disagree (3 to 4 eV, and 6.7), but our 10.4 eV is at least 55% over both, and with 6.7 the pairs' order would just miss its mark. Our damage may be among any element and has to last only a picosecond or less, whereas a measurement is put down to one element, and sees only defects that last far longer."], "members": [{"member": "N in AlN", "r²SCAN": 59.0}, {"member": "N in GaN", "note": "At 20.6 eV an atom ends 0.89 bonds from its own site, close to where that site would count as empty or not, so the threshold for a vacancy may rest on our choice of that limit.", "r²SCAN": 19.7}]}, {"quantity": "the threshold displacement energy for a vacancy and an interstitial, in eV", "methods_and_checks": ["Molecular dynamics in r²SCAN, in VASP, from rest, in cells of about 140 to 200 atoms. The damage may be among any of the crystal's elements, and not only the struck one. In tetrahedral semiconductors this method passed its check against measurements. It sets r²SCAN's least threshold for a vacancy and an interstitial, over 10 to 16 directions, against one study's least threshold for each atom, as measured by irradiation with electrons: Si in Si, 10.4 against 12.9 eV (−19%, Loferski and Rappaport, Phys. Rev. 111, 432 (1958)); Ge in Ge, 9.52 against 14.5 eV (−34%, Loferski and Rappaport, Phys. Rev. 111, 432 (1958)); C in diamond, 31.1 against 35 eV (−11%, Phys. Rev. B 14, 3690 (1976)); C in SiC (3C), 18 against 21 eV (−14%, Limoge, C. R. Physique 9, 370 (2008)); As in GaAs, 10.4 against 10 eV (+4%, Barry et al., IEEE Trans. Nucl. Sci. 37, 1726 (1990)); P in InP, 10.4 against 8 eV (+30%, Massarani and Bourgoin, Phys. Rev. B 34, 2470 (1986)); Ga in GaN, 23.7 against 19 eV (+25%, IEEE Trans. Nucl. Sci. (2002)). The median error is 19%, against a pass mark of 25%. Of the 13 pairs whose measured values differ by a factor of 1.5 or more, 11 are in the right order, against a mark of 80%, and the error in their log ratios is 32% of those ratios' size, against a mark of 50%. Our rule for an empty site was changed after InP's first results had been seen. That is 7 of the 14 atoms that were planned, and the rest were left out for their cost and their little use in chips. Indium in InP wasn't among them, as its two measurements disagree (3 to 4 eV, and 6.7), but our 10.4 eV is at least 55% over both, and with 6.7 the pairs' order would just miss its mark. Our damage may be among any element and has to last only a picosecond or less, whereas a measurement is put down to one element, and sees only defects that last far longer."], "members": [{"member": "N in AlN", "r²SCAN": 59.0}, {"member": "N in GaN", "note": "At 20.6 eV an atom ends 0.89 bonds from its own site, close to where that site would count as empty or not, so the threshold for a vacancy may rest on our choice of that limit.", "r²SCAN": 19.7}]}, {"quantity": "the energy stored in the relaxed damage that the weakest damaging kick leaves, in eV", "methods_and_checks": ["Single points in VASP, without spin, on the damage that r²SCAN's molecular dynamics left, relaxed in r²SCAN. The members' damage may be of different kinds. These energies haven't been checked against measurements."], "members": [{"member": "N in AlN", "r²SCAN": 9.6, "PBEsol": 8.83, "RPBE": 9.17, "HSE06": 9.34}, {"member": "N in GaN", "note": "At 20.6 eV an atom ends 0.89 bonds from its own site, close to where that site would count as empty or not, so the threshold for a vacancy may rest on our choice of that limit.", "r²SCAN": 6.48, "PBEsol": 5.82, "RPBE": 5.99, "HSE06": 6.43}], "agreement": {"margin": 0.2, "all methods": {"on_each_member's_sign": {"agree": 2, "disagree": 0}, "on_each_pair's_order": {"agree": 1, "disagree": 0}}, "PBEsol against r²SCAN": {"on_each_member's_sign": {"agree": 2, "disagree": 0}, "on_each_pair's_order": {"agree": 1, "disagree": 0}, "mean_difference": -0.715, "mean_absolute_difference_as_percent_of_the_mean_size": 8.9, "mean_absolute_difference_in_changes_between_members_as_percent_of_their_mean_size": 3.5}, "RPBE against r²SCAN": {"on_each_member's_sign": {"agree": 2, "disagree": 0}, "on_each_pair's_order": {"agree": 1, "disagree": 0}, "mean_difference": -0.46, "mean_absolute_difference_as_percent_of_the_mean_size": 5.7, "mean_absolute_difference_in_changes_between_members_as_percent_of_their_mean_size": 1.9}, "HSE06 against r²SCAN": {"on_each_member's_sign": {"agree": 2, "disagree": 0}, "on_each_pair's_order": {"agree": 1, "disagree": 0}, "mean_difference": -0.155, "mean_absolute_difference_as_percent_of_the_mean_size": 1.9, "mean_absolute_difference_in_changes_between_members_as_percent_of_their_mean_size": 6.7}}}]}